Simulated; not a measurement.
{"formula": "MnSb3", "space_group": "Pnma", "property": "electric field gradients and quadrupole couplings", "method": {"name": "r²SCAN", "program": "dft", "known_error": "In our tests on 74 crystals, none a known magnet or with a U, 83 quadrupole couplings lay typically 10% from the measured ones, but small ones can be far off, and in four salts with nearly degenerate d orbitals Fe's Mössbauer splittings were mostly 1.6 to 3 times too large."}, "notes": ["The gradients are for atoms at rest. Vzz is the tensor's principal value of largest size. A coupling is the size of eQVzz/h, for the isotope's tabulated quadrupole moment Q (Stone, IAEA, INDC(NDS)-0833, 2021). A site's number counts its element's sites in the structure's order.", "Spin–orbit coupling is left out, which can move the gradients at and beside Sb. In our tests it moved some heavy elements' by next to nothing, and Bi's in Bi₂Se₃ by over half.", "The gradients are those of the magnetic state, whose order, uneven filling of the orbitals or slight distortion can give a site a gradient or an asymmetry that the structure's symmetry forbids. Where it makes a site's atoms differ, the largest is given. An NQR line leaves out the hyperfine field of that order, which would split it.", "The remaining notes are on the crystal's structure and ground state.", "r²SCAN can give a metal moments that are too large, or that the real one lacks, and can choose the wrong order."], "caution": "Some of these results are doubtful; see the notes after them.", "structure": {"cell": {"a": 18.327, "b": 4.245, "c": 5.692}, "sites": [["Mn", "4c", 0.1622, 0.25, 0.1799], ["Sb", "4c", 0.0188, 0.25, 0.3371], ["Sb", "4c", 0.2967, 0.25, 0.9666], ["Sb", "4c", 0.3797, 0.25, 0.3968]], "relaxed_in": "r²SCAN", "starting_structure": "a guess, made by putting other elements into a known structure and scaling its cell"}, "values": {"sites": {"Mn": {"Vzz_1e21_V_per_m2": -1.25, "asymmetry": 0.8, "isotope": "55Mn", "quadrupole_coupling_size_MHz": 9.96, "highest_NQR_line_MHz": 2.72}, "Sb1": {"Vzz_1e21_V_per_m2": -14.3, "asymmetry": 0.22, "Vzz_axis": "towards a neighbouring Mn", "isotope": "121Sb", "quadrupole_coupling_size_MHz": 188, "highest_NQR_line_MHz": 55.9}, "Sb2": {"Vzz_1e21_V_per_m2": 23.3, "asymmetry": 0.26, "Vzz_axis": "towards a neighbouring Sb", "isotope": "121Sb", "quadrupole_coupling_size_MHz": 306, "highest_NQR_line_MHz": 90.5}, "Sb3": {"Vzz_1e21_V_per_m2": -29.0, "asymmetry": 0.64, "Vzz_axis": "along b", "isotope": "121Sb", "quadrupole_coupling_size_MHz": 381, "highest_NQR_line_MHz": 107}}}, "ground_state": {"method": "r²SCAN", "program": "dft", "energy_above_hull_meV_per_atom": 79, "magnetic_order": "ferromagnetic"}, "notes_on_the_results": {"notes": ["By Löwdin's projections, Sb1's p orbital along the axis of Vzz holds 1.20 electrons, and the two across it 1.03 each on average; Sb2's p orbital along the axis of Vzz holds 1.00 electrons, and the two across it 1.31 each on average; Sb3's p orbital along the axis of Vzz holds 1.39 electrons, and the two across it 1.03 each on average. These counts move charge from anions to cations, so they compare only between sites with like neighbours, and to about 0.03 electron. In our tests such counts followed large changes of a gradient, but not always those of about 10%.", "At Mn, a coarser mesh of k-points may change the gradient by up to a quarter, or by 0.04 × 10²¹ V/m² where it is small.", "Where the asymmetry is near 1, Vzz's sign and axis say little.", "The remaining notes are on the crystal's structure and ground state.", "The crystal's relaxation moved far from the starting structure.", "Another structure of this formula, one built by analogy with a form of FeSb₃, in space group Im-3, lies 24 meV per atom below the crystal."]}, "run_times": {"this_property": ["r²SCAN single point with electric field gradients, 2 runs (16 atoms, spin-polarised): 62 s (468 k-points) and 96 s (192 k-points) on 16 vCPUs.", "r²SCAN single point (16 atoms, 256 k-points, spin-polarised): 3.9 min on 16 vCPUs (Intel Xeon).", "Together these used 1.7 vCPU-hours."]}}